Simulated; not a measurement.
{"formula": "InAlSb2", "space_group": "I-42d", "property": "orbital make-up of the electronic states", "method": {"name": "r²SCAN+rVV10, with Löwdin's projections of the states", "program": "our DFT code", "known_error": "In our tests on 61 crystals, our DFT code and VASP agreed within 0.05 eV on a centre and 1 point on a share nine times in ten, but another choice of orbitals often changes a share by 10 to 60% of itself, and typically moves a centre by 0.1 eV, or by 0.3 for an early metal's d and 0.7 for a metal's p."}, "notes": ["Our DFT code projects the states on free atoms' orbitals, made orthogonal by Löwdin's method, and our own script averages over energy, so counts and shares are approximate.", "A shell's centre is the mean energy of the middle 80% of its filled states, over all its element's atoms, and its marks are the means around their 10% and 90% points. Its count includes its share of the bonds, so a formally empty shell has one too.", "Energies are from the valence-band top, and states are counted down to −17 eV. A shell may have gaps between its marks, so its centre is a mean and needn't be a level. Weight in a distant band can pull a mark far out, and the centre too.", "The shares of the highest filled and the lowest empty state are means over any states that are degenerate with them. Those within 0.3 eV can differ, since a flatter band nearby can outweigh that state.", "The rest of the states lies in shells that aren't named, such as most elements' outer s, or in no orbital, as between the atoms.", "These states are calculated without spin–orbit coupling, which would split In 5p and Sb 5p.", "The remaining notes are on the crystal's structure and ground state.", "Without spin–orbit coupling, a narrow gap in r²SCAN+rVV10 of a compound of Sb, Te, Hg or Tl can be too wide as well as too narrow.", "With spin–orbit coupling a gap in r²SCAN+rVV10 is usually too narrow, so it needn't be nearer the real one than the gap without."], "structure": {"cell": {"a": 6.335, "c": 12.638}, "sites": [["In", "4a", 0, 0, 0], ["Al", "4b", 0, 0, 0.5], ["Sb", "8d", 0.271, 0.25, 0.125]], "relaxed_in": "r²SCAN+rVV10", "starting_structure": "a calculated one from the Alexandria database"}, "values": {"filled_shells": {"In 5s": {"electrons_per_atom": 1.1, "centre_eV": -5.83, "lower_mark_eV": -9.9, "upper_mark_eV": -3.3}, "In 5p": {"electrons_per_atom": 1.8, "centre_eV": null, "lower_mark_eV": null, "upper_mark_eV": -1.0}, "Al 3p": {"electrons_per_atom": 1.9, "centre_eV": null, "lower_mark_eV": null, "upper_mark_eV": -1.2}, "Sb 5s": {"electrons_per_atom": 1.4, "centre_eV": -9.39, "lower_mark_eV": -10.4, "upper_mark_eV": -6.1}, "Sb 5p": {"electrons_per_atom": 3.6, "centre_eV": -2.54, "lower_mark_eV": -5.4, "upper_mark_eV": -0.8}}, "shares_within_0.3_eV_of_the_valence_band_top_percent": {"Sb 5p": 81, "In 5p": 10, "Al 3p": 7, "the rest": 2}, "shares_within_0.3_eV_of_the_conduction_band_bottom_percent": {"In 5s": 25, "Sb 5s": 21, "Sb 5p": 16, "Al 3p": 14, "In 5p": 8, "the rest": 16}, "shares_of_the_highest_filled_state_percent": {"Sb 5p": 85, "In 5p": 7, "Al 3p": 6, "the rest": 2}, "shares_of_the_lowest_empty_state_percent": {"Sb 5s": 38, "In 5s": 32, "Sb 5p": 2, "the rest": 29}}, "ground_state": {"method": "r²SCAN+rVV10", "program": "our DFT code", "energy_above_hull_meV_per_atom": 0, "magnetic_order": "none"}, "notes_on_the_results": {"notes": ["Part of In 5p lies far down, among the s bands, which pull its lower mark down to −9.6 eV, and can pull its centre too, which comes out at −3.39 eV, so neither is given as a value.", "Part of Al 3p lies far down, among the s bands, which pull its lower mark down to −9.6 eV, and can pull its centre too, which comes out at −3.80 eV, so neither is given as a value."]}, "run_times": {"this_property": ["Our DFT code, r²SCAN+rVV10 single point with density of states (8 atoms, 5×5×5 k-mesh, 10×10×10 k-mesh for the density of states): 22 s on 16 vCPUs (Intel Xeon)."]}}